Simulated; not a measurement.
{"material": "amorphous Hf₀.₆Ge₀.₄O₂ on GaN", "family": "amorphous insulators on GaN and silicon carbide", "design": {"channel": "GaN", "host": "Hf", "guest": "Ge", "share": 0.4, "nitrogen": 0}, "what": "one periodic stack of amorphous Hf₀.₆Ge₀.₄O₂ and GaN(0001), with two interfaces", "formula": "Ga120Hf22Ge15H18N120O83", "method": "Quenched from the melt with the learned potential PET-MAD, and partly relaxed in r²SCAN with the channel's inner planes held. The barriers use this stack's line-up, HSE06 edges for the channel, and dielectric-dependent PBE0 edges for the vibrating glass. The channel is two mirrored halves, whose backs are capped with hydrogen and face each other across a gap.", "check_against_measurements": {"summary": "Barriers for holes were compared with 18 photoemission values from three groups, mostly of simple oxides on GaN. A change of insulator within one group's values was 0.63 eV off, against 1.03 eV for predicting no change, but among the metal oxides alone it was hardly better than predicting no change. Barriers for electrons failed the same check (1.6 eV off, no better than no change), and oxynitrides, the interface's own dipole and the other properties are unchecked.", "properties": {"barrier for holes": {"bar": "missed, with an error in a change of 0.63 eV, where 0.5 was allowed and predicting no change gives 1.03", "least_change_taken_as_resolved": "0.65 eV"}}, "failed": {"barrier for electrons": "an error in a change of 1.63 eV, against a bar of 0.50 and 1.60 for predicting no change"}}, "known_limit": "Against 12 measured cases on GaN and SiC, ten of this method's conduction edges were within about 0.8 eV, as often high as low. MgO's was about 3 eV too low, and that of an oxide of Al and Ti 1.5 eV too high. So a change in the barrier for electrons between insulators was no better than predicting none.", "caveats": ["By our own rule, a cell is partly crystallised if its cations' strongest Bragg peak is over half a perfect crystal's. Glassy ones have 0.15 to 0.4 of it, and some lie between.", "The hybrid's gaps of these glasses can miss those of real films by about 2 eV either way. Silica's is 9.9 eV against a measured 8.9 (Afanas'ev and Stesmans, 2000), and MgO's barriers on GaN are 2.3 eV for holes and 0.1 for electrons, against a measured 1.2 and 2.8 (Supardan and colleagues, 2019)."], "against_photoemission": "This very pair wasn't compared. In the check's HfO₂ on GaN, the barrier for holes is 0.31 eV above the median of 2 series of measurements (whose values span 1.3 eV). This design may miss by another amount.", "quench_ps": 13.8, "partly_crystallised": false, "strongest_bragg_peak_of_the_cations": 0.27, "barriers_ev": {"electrons": 1.372, "holes": 1.714}, "r2scan_gap_at_one_k_point_ev": 2.429, "largest_force_left_ev_angstrom": 0.093, "structure_from_learned_potential": {"lattice_angstrom": [[9.567, 5.524, 0.0], [-9.567, 5.524, 0.0], [0.0, 0.0, 45.86]], "sites_fractional": [["Ga", 0.9966, 0.5022, 0.6142], ["Ga", 0.1732, 0.834, 0.6097], ["Ga", 0.0001, 0.0046, 0.611], ["Ga", 0.1624, 0.3355, 0.6113], ["Ga", 0.3339, 0.665, 0.6121], ["Ga", 0.3308, 0.1746, 0.6123], ["Ga", 0.5064, 0.5011, 0.6125], ["Ga", 0.6662, 0.8345, 0.6107], ["Ga", 0.4977, 0.9994, 0.611], ["Ga", 0.6699, 0.3326, 0.6151], ["Ga", 0.8387, 0.6734, 0.6112], ["Ga", 0.8314, 0.1651, 0.6081], ["N", 0.165, 0.6618, 0.5975], ["N", 0.3347, 0.0073, 0.5984], ["N", 0.1637, 0.1693, 0.5972], ["N", 0.3364, 0.4987, 0.5988], ["N", 0.4993, 0.8337, 0.5974], ["N", 0.5043, 0.3327, 0.5988], ["N", 0.6692, 0.6681, 0.5979], ["N", 0.8329, 0.998, 0.5959], ["N", 0.6629, 0.1664, 0.5977], ["N", 0.8307, 0.5018, 0.599], ["N", 0.007, 0.8397, 0.5975], ["N", 0.9958, 0.3383, 0.5973], ["Ga", 0.1659, 0.6647, 0.5553], ["Ga", 0.3338, 0.0017, 0.5553], ["Ga", 0.1662, 0.1668, 0.555], ["Ga", 0.3341, 0.4998, 0.5558], ["Ga", 0.4999, 0.8333, 0.5551], ["Ga", 0.5013, 0.3331, 0.556], ["Ga", 0.6669, 0.6665, 0.5553], ["Ga", 0.8333, 0.9992, 0.5542], ["Ga", 0.6655, 0.1672, 0.5552], ["Ga", 0.8328, 0.4995, 0.556], ["Ga", 0.0009, 0.8344, 0.555], ["Ga", 0.9999, 0.335, 0.555], ["N", 0.0, 0.5, 0.5412], ["N", 0.1667, 0.8333, 0.5412], ["N", 0.0, 0.0, 0.5412], ["N", 0.1667, 0.3333, 0.5412], ["N", 0.3333, 0.6667, 0.5412], ["N", 0.3333, 0.1667, 0.5412], ["N", 0.5, 0.5, 0.5412], ["N", 0.6667, 0.8333, 0.5412], ["N", 0.5, 0.0, 0.5412], ["N", 0.6667, 0.3333, 0.5412], ["N", 0.8333, 0.6667, 0.5412], ["N", 0.8333, 0.1667, 0.5412], ["Ga", 0.0, 0.5, 0.4985], ["Ga", 0.1667, 0.8333, 0.4985], ["Ga", 0.0, 0.0, 0.4985], ["Ga", 0.1667, 0.3333, 0.4985], ["Ga", 0.3333, 0.6667, 0.4985], ["Ga", 0.3333, 0.1667, 0.4985], ["Ga", 0.5, 0.5, 0.4985], ["Ga", 0.6667, 0.8333, 0.4985], ["Ga", 0.5, 0.0, 0.4985], ["Ga", 0.6667, 0.3333, 0.4985], ["Ga", 0.8333, 0.6667, 0.4985], ["Ga", 0.8333, 0.1667, 0.4985], ["N", 0.1667, 0.6667, 0.4846], ["N", 0.3333, 1.0, 0.4846], ["N", 0.1667, 0.1667, 0.4846], ["N", 0.3333, 0.5, 0.4846], ["N", 0.5, 0.8333, 0.4846], ["N", 0.5, 0.3333, 0.4846], ["N", 0.6667, 0.6667, 0.4846], ["N", 0.8333, 1.0, 0.4846], ["N", 0.6667, 0.1667, 0.4846], ["N", 0.8333, 0.5, 0.4846], ["N", 0.0, 0.8333, 0.4846], ["N", 1.0, 0.3333, 0.4846], ["Ga", 0.1667, 0.6667, 0.4419], ["Ga", 0.3333, 1.0, 0.4419], ["Ga", 0.1667, 0.1667, 0.4419], ["Ga", 0.3333, 0.5, 0.4419], ["Ga", 0.5, 0.8333, 0.4419], ["Ga", 0.5, 0.3333, 0.4419], ["Ga", 0.6667, 0.6667, 0.4419], ["Ga", 0.8333, 1.0, 0.4419], ["Ga", 0.6667, 0.1667, 0.4419], ["Ga", 0.8333, 0.5, 0.4419], ["Ga", 0.0, 0.8333, 0.4419], ["Ga", 1.0, 0.3333, 0.4419], ["N", 0.0, 0.5, 0.428], ["N", 0.1667, 0.8333, 0.428], ["N", 0.0, 0.0, 0.428], ["N", 0.1667, 0.3333, 0.428], ["N", 0.3333, 0.6667, 0.428], ["N", 0.3333, 0.1667, 0.428], ["N", 0.5, 0.5, 0.428], ["N", 0.6667, 0.8333, 0.428], ["N", 0.5, 0.0, 0.428], ["N", 0.6667, 0.3333, 0.428], ["N", 0.8333, 0.6667, 0.428], ["N", 0.8333, 0.1667, 0.428], ["Ga", 0.0, 0.5, 0.3853], ["Ga", 0.1667, 0.8333, 0.3853], ["Ga", 0.0, 0.0, 0.3853], ["Ga", 0.1667, 0.3333, 0.3853], ["Ga", 0.3333, 0.6667, 0.3853], ["Ga", 0.3333, 0.1667, 0.3853], ["Ga", 0.5, 0.5, 0.3853], ["Ga", 0.6667, 0.8333, 0.3853], ["Ga", 0.5, 0.0, 0.3853], ["Ga", 0.6667, 0.3333, 0.3853], ["Ga", 0.8333, 0.6667, 0.3853], ["Ga", 0.8333, 0.1667, 0.3853], ["N", 0.1667, 0.6667, 0.3713], ["N", 0.3333, 1.0, 0.3713], ["N", 0.1667, 0.1667, 0.3713], ["N", 0.3333, 0.5, 0.3713], ["N", 0.5, 0.8333, 0.3713], ["N", 0.5, 0.3333, 0.3713], ["N", 0.6667, 0.6667, 0.3713], ["N", 0.8333, 1.0, 0.3713], ["N", 0.6667, 0.1667, 0.3713], ["N", 0.8333, 0.5, 0.3713], ["N", 0.0, 0.8333, 0.3713], ["N", 1.0, 0.3333, 0.3713], ["H", 0.3333, 1.0, 0.3491], ["H", 0.1667, 0.1667, 0.3491], ["H", 0.3333, 0.5, 0.3491], ["H", 0.5, 0.8333, 0.3491], ["H", 0.6667, 0.6667, 0.3491], ["H", 0.6667, 0.1667, 0.3491], ["H", 0.8333, 0.5, 0.3491], ["H", 0.0, 0.8333, 0.3491], ["H", 1.0, 0.3333, 0.3491], ["Ga", 0.0028, 0.5071, 0.998], ["Ga", 0.1642, 0.8336, 0.0021], ["Ga", 0.0035, 0.0042, 0.9999], ["Ga", 0.173, 0.3334, 0.0002], ["Ga", 0.3352, 0.6703, 0.0011], ["Ga", 0.3364, 0.1574, 0.9974], ["Ga", 0.5057, 0.5048, 0.9986], ["Ga", 0.6701, 0.8356, 0.0027], ["Ga", 0.5039, 0.0007, 0.0031], ["Ga", 0.6672, 0.3365, 1.0], ["Ga", 0.8396, 0.6696, 0.9974], ["Ga", 0.8329, 0.1774, 0.001], ["N", 0.1667, 0.6668, 0.0144], ["N", 0.3342, 0.9954, 0.0156], ["N", 0.1739, 0.1678, 0.0134], ["N", 0.3369, 0.5017, 0.0135], ["N", 0.5025, 0.8322, 0.0156], ["N", 0.4966, 0.3328, 0.0125], ["N", 0.6731, 0.6681, 0.0136], ["N", 0.8372, 0.0092, 0.0138], ["N", 0.6659, 0.1717, 0.0156], ["N", 0.8369, 0.5035, 0.0135], ["N", 0.9986, 0.8364, 0.0143], ["N", 0.0064, 0.34, 0.0124], ["Ga", 0.1662, 0.6661, 0.0567], ["Ga", 0.3331, 0.9998, 0.0573], ["Ga", 0.1684, 0.1666, 0.0561], ["Ga", 0.3343, 0.5001, 0.0563], ["Ga", 0.4999, 0.8327, 0.0575], ["Ga", 0.4988, 0.3328, 0.0556], ["Ga", 0.668, 0.6659, 0.0563], ["Ga", 0.8346, 0.0018, 0.0566], ["Ga", 0.6667, 0.1679, 0.0574], ["Ga", 0.8343, 0.5011, 0.0559], ["Ga", 0.999, 0.8332, 0.0565], ["Ga", 0.0014, 0.3351, 0.056], ["N", 0.0, 0.5, 0.0706], ["N", 0.1667, 0.8333, 0.0706], ["N", 0.0, 0.0, 0.0706], ["N", 0.1667, 0.3333, 0.0706], ["N", 0.3333, 0.6667, 0.0706], ["N", 0.3333, 0.1667, 0.0706], ["N", 0.5, 0.5, 0.0706], ["N", 0.6667, 0.8333, 0.0706], ["N", 0.5, 0.0, 0.0706], ["N", 0.6667, 0.3333, 0.0706], ["N", 0.8333, 0.6667, 0.0706], ["N", 0.8333, 0.1667, 0.0706], ["Ga", 0.0, 0.5, 0.1133], ["Ga", 0.1667, 0.8333, 0.1133], ["Ga", 0.0, 0.0, 0.1133], ["Ga", 0.1667, 0.3333, 0.1133], ["Ga", 0.3333, 0.6667, 0.1133], ["Ga", 0.3333, 0.1667, 0.1133], ["Ga", 0.5, 0.5, 0.1133], ["Ga", 0.6667, 0.8333, 0.1133], ["Ga", 0.5, 0.0, 0.1133], ["Ga", 0.6667, 0.3333, 0.1133], ["Ga", 0.8333, 0.6667, 0.1133], ["Ga", 0.8333, 0.1667, 0.1133], ["N", 0.1667, 0.6667, 0.1272], ["N", 0.3333, 1.0, 0.1272], ["N", 0.1667, 0.1667, 0.1272], ["N", 0.3333, 0.5, 0.1272], ["N", 0.5, 0.8333, 0.1272], ["N", 0.5, 0.3333, 0.1272], ["N", 0.6667, 0.6667, 0.1272], ["N", 0.8333, 1.0, 0.1272], ["N", 0.6667, 0.1667, 0.1272], ["N", 0.8333, 0.5, 0.1272], ["N", 0.0, 0.8333, 0.1272], ["N", 1.0, 0.3333, 0.1272], ["Ga", 0.1667, 0.6667, 0.1699], ["Ga", 0.3333, 1.0, 0.1699], ["Ga", 0.1667, 0.1667, 0.1699], ["Ga", 0.3333, 0.5, 0.1699], ["Ga", 0.5, 0.8333, 0.1699], ["Ga", 0.5, 0.3333, 0.1699], ["Ga", 0.6667, 0.6667, 0.1699], ["Ga", 0.8333, 1.0, 0.1699], ["Ga", 0.6667, 0.1667, 0.1699], ["Ga", 0.8333, 0.5, 0.1699], ["Ga", 0.0, 0.8333, 0.1699], ["Ga", 1.0, 0.3333, 0.1699], ["N", 0.0, 0.5, 0.1839], ["N", 0.1667, 0.8333, 0.1839], ["N", 0.0, 0.0, 0.1839], ["N", 0.1667, 0.3333, 0.1839], ["N", 0.3333, 0.6667, 0.1839], ["N", 0.3333, 0.1667, 0.1839], ["N", 0.5, 0.5, 0.1839], ["N", 0.6667, 0.8333, 0.1839], ["N", 0.5, 0.0, 0.1839], ["N", 0.6667, 0.3333, 0.1839], ["N", 0.8333, 0.6667, 0.1839], ["N", 0.8333, 0.1667, 0.1839], ["Ga", 0.0, 0.5, 0.2265], ["Ga", 0.1667, 0.8333, 0.2265], ["Ga", 0.0, 0.0, 0.2265], ["Ga", 0.1667, 0.3333, 0.2265], ["Ga", 0.3333, 0.6667, 0.2265], ["Ga", 0.3333, 0.1667, 0.2265], ["Ga", 0.5, 0.5, 0.2265], ["Ga", 0.6667, 0.8333, 0.2265], ["Ga", 0.5, 0.0, 0.2265], ["Ga", 0.6667, 0.3333, 0.2265], ["Ga", 0.8333, 0.6667, 0.2265], ["Ga", 0.8333, 0.1667, 0.2265], ["N", 0.1667, 0.6667, 0.2405], ["N", 0.3333, 1.0, 0.2405], ["N", 0.1667, 0.1667, 0.2405], ["N", 0.3333, 0.5, 0.2405], ["N", 0.5, 0.8333, 0.2405], ["N", 0.5, 0.3333, 0.2405], ["N", 0.6667, 0.6667, 0.2405], ["N", 0.8333, 1.0, 0.2405], ["N", 0.6667, 0.1667, 0.2405], ["N", 0.8333, 0.5, 0.2405], ["N", 0.0, 0.8333, 0.2405], ["N", 1.0, 0.3333, 0.2405], ["H", 0.3333, 1.0, 0.2627], ["H", 0.1667, 0.1667, 0.2627], ["H", 0.3333, 0.5, 0.2627], ["H", 0.5, 0.8333, 0.2627], ["H", 0.6667, 0.6667, 0.2627], ["H", 0.6667, 0.1667, 0.2627], ["H", 0.8333, 0.5, 0.2627], ["H", 0.0, 0.8333, 0.2627], ["H", 1.0, 0.3333, 0.2627], ["O", 0.3328, 0.4429, 0.6925], ["Hf", 0.5445, 0.5747, 0.7729], ["O", 0.133, 0.943, 0.6896], ["O", 0.4212, 0.2005, 0.8102], ["O", 0.222, 0.7495, 0.6995], ["O", 0.8833, 0.7317, 0.6505], ["O", 0.3728, 0.2955, 0.8658], ["O", 0.8018, 0.0036, 0.6972], ["O", 0.7436, 0.6979, 0.7522], ["O", 0.1865, 0.5177, 0.7329], ["O", 0.5213, 0.9847, 0.9635], ["O", 0.7031, 0.5457, 0.9119], ["O", 0.1172, 0.3273, 0.6495], ["Ge", 0.6342, 0.3742, 0.9262], ["O", 0.484, 0.7145, 0.8487], ["Hf", 0.6812, 0.7013, 0.9322], ["O", 0.1713, 0.181, 0.9068], ["O", 0.3492, 0.6708, 0.6517], ["Hf", 0.8066, 0.5632, 0.7396], ["O", 0.4885, 0.6359, 0.7369], ["O", 0.3266, 0.6681, 0.961], ["Hf", 0.9254, 0.355, 0.9265], ["O", 0.6842, 0.424, 0.8576], ["O", 0.6879, 0.8526, 0.9625], ["Hf", 0.5324, 0.2467, 0.7358], ["Hf", 0.0986, 0.5109, 0.872], ["Ge", 0.1087, 0.9399, 0.759], ["O", 0.4431, 0.905, 0.8138], ["O", 0.6765, 0.8296, 0.651], ["O", 0.8595, 0.6935, 0.9568], ["O", 0.171, 0.1991, 0.8128], ["Ge", 0.5106, 0.3228, 0.8429], ["Ge", 0.2361, 0.0892, 0.8183], ["O", 0.8412, 0.7899, 0.701], ["Ge", 0.4044, 0.3613, 0.6719], ["O", 0.5168, 0.5521, 0.9588], ["O", 0.3627, 0.8432, 0.7522], ["Hf", 0.9575, 0.4453, 0.8027], ["O", 0.3147, 0.0276, 0.9019], ["Ge", 0.2175, 0.1052, 0.7049], ["O", 0.1525, 0.6377, 0.7901], ["Hf", 0.6679, 0.0634, 0.6783], ["O", 0.6591, 0.937, 0.751], ["Ge", 0.5935, 0.6481, 0.8358], ["O", 0.5287, 0.9446, 0.9113], ["O", 0.3235, 0.3858, 0.7592], ["Hf", 0.8415, 0.6142, 0.8736], ["Hf", 0.1537, 0.8464, 0.8759], ["O", 0.6779, 0.3863, 0.962], ["Hf", 0.178, 0.6835, 0.7453], ["O", 0.7183, 0.2873, 0.9095], ["Hf", 0.3193, 0.7039, 0.8193], ["O", 0.3024, 0.2122, 0.6508], ["O", 0.0216, 0.0228, 0.9603], ["Hf", 0.599, 0.8706, 0.8801], ["O", 0.4988, 0.6618, 0.9105], ["O", 0.1716, 0.4752, 0.8341], ["O", 0.1595, 0.4716, 0.9115], ["O", 0.9364, 0.3126, 0.8824], ["Ge", 0.3533, 0.8066, 0.6708], ["O", 0.1527, 0.8188, 0.9619], ["O", 0.9922, 0.7485, 0.8497], ["O", 0.8644, 0.2732, 0.6932], ["Hf", 0.555, 0.106, 0.8096], ["Ge", 0.0786, 0.1667, 0.9383], ["O", 0.5493, 0.138, 0.7678], ["Ge", 0.3281, 0.1912, 0.8971], ["O", 0.2178, 0.0214, 0.8525], ["O", 0.3431, 0.0952, 0.9606], ["O", 0.0306, 0.3367, 0.7844], ["O", 0.3796, 0.5875, 0.7954], ["O", 0.188, 0.331, 0.9584], ["Hf", 0.3436, 0.9399, 0.939], ["O", 0.571, 0.0991, 0.7145], ["O", 0.8115, 0.1302, 0.6471], ["Hf", 0.0474, 0.7434, 0.6785], ["O", 0.9784, 0.7798, 0.9051], ["Hf", 0.757, 0.2664, 0.8611], ["O", 0.7002, 0.386, 0.7119], ["O", 0.4881, 0.9766, 0.6523], ["O", 0.0455, 0.7685, 0.7451], ["O", 0.2034, 0.814, 0.6488], ["Hf", 0.9871, 0.1923, 0.6758], ["Ge", 0.3261, 0.4893, 0.7284], ["O", 0.9299, 0.4812, 0.846], ["O", 0.5406, 0.489, 0.6521], ["O", 0.1966, 0.7659, 0.9143], ["Ge", 0.8295, 0.8518, 0.6666], ["O", 0.5408, 0.1748, 0.8513], ["Ge", 0.519, 0.9345, 0.7337], ["O", 0.995, 0.524, 0.9566], ["O", 0.2631, 0.0704, 0.7404], ["O", 0.1135, 0.1794, 0.7054], ["O", 0.7107, 0.6966, 0.8645], ["O", 0.7993, 0.2061, 0.962], ["Hf", 0.7979, 0.8876, 0.7348], ["O", 0.9733, 0.0122, 0.6523], ["O", 0.6001, 0.4302, 0.7575], ["O", 0.4016, 0.2441, 0.7016], ["Hf", 0.6969, 0.0133, 0.9399], ["O", 0.4571, 0.3088, 0.9209], ["O", 0.9692, 0.5286, 0.6544], ["Hf", 0.2128, 0.3797, 0.7973], ["O", 0.1685, 0.9465, 0.7942], ["O", 0.741, 0.8911, 0.9095], ["Ge", 0.8329, 0.4082, 0.6809], ["O", 0.7647, 0.2576, 0.8157], ["O", 0.9277, 0.1649, 0.9261], ["Ge", 0.0202, 0.6918, 0.9352], ["O", 0.5109, 0.4682, 0.8225], ["O", 0.2256, 0.72, 0.8577], ["O", 0.9795, 0.9838, 0.7543], ["O", 0.9542, 0.5427, 0.9031], ["O", 0.8811, 0.5001, 0.7701], ["O", 0.6922, 0.0537, 0.8608], ["O", 0.9343, 0.5715, 0.7052], ["Hf", 0.3375, 0.5374, 0.9359], ["O", 0.6628, 0.7215, 0.8025], ["O", 0.6918, 0.3058, 0.6554], ["O", 0.5039, 0.8614, 0.6974]]}, "structure_after_r2scan": {"lattice_angstrom": [[9.567, 5.524, 0.0], [-9.567, 5.524, 0.0], [0.0, 0.0, 45.86]], "sites_fractional": [["Ga", 0.9965, 0.5014, 0.6136], ["Ga", 0.1729, 0.8331, 0.61], ["Ga", 0.9995, 0.003, 0.6113], ["Ga", 0.1619, 0.334, 0.6113], ["Ga", 0.3339, 0.6644, 0.6125], ["Ga", 0.3307, 0.1719, 0.6118], ["Ga", 0.506, 0.4994, 0.6123], ["Ga", 0.6656, 0.8334, 0.611], ["Ga", 0.498, 0.9982, 0.6113], ["Ga", 0.6698, 0.3322, 0.6143], ["Ga", 0.838, 0.6722, 0.6112], ["Ga", 0.8306, 0.1634, 0.6084], ["N", 0.1656, 0.6616, 0.5976], ["N", 0.3348, 0.0054, 0.5983], ["N", 0.1635, 0.1678, 0.5973], ["N", 0.3361, 0.498, 0.599], ["N", 0.4991, 0.8325, 0.5975], ["N", 0.5035, 0.3313, 0.5983], ["N", 0.6687, 0.6672, 0.598], ["N", 0.8328, 0.9968, 0.596], ["N", 0.6628, 0.1652, 0.5976], ["N", 0.8309, 0.5017, 0.5986], ["N", 0.0069, 0.8386, 0.5977], ["N", 0.9954, 0.3365, 0.5974], ["Ga", 0.1661, 0.6648, 0.5553], ["Ga", 0.3339, 0.0014, 0.5553], ["Ga", 0.166, 0.1666, 0.5551], ["Ga", 0.334, 0.4999, 0.5559], ["Ga", 0.4999, 0.8332, 0.5552], ["Ga", 0.5011, 0.333, 0.5558], ["Ga", 0.6669, 0.6665, 0.5553], ["Ga", 0.8333, 0.9991, 0.5544], ["Ga", 0.6655, 0.1669, 0.5552], ["Ga", 0.8328, 0.4997, 0.5558], ["Ga", 0.001, 0.8345, 0.5551], ["Ga", 0.9997, 0.3348, 0.5551], ["N", 0.0, 0.5, 0.5412], ["N", 0.1667, 0.8333, 0.5412], ["N", 0.0, 0.0, 0.5412], ["N", 0.1667, 0.3333, 0.5412], ["N", 0.3333, 0.6667, 0.5412], ["N", 0.3333, 0.1667, 0.5412], ["N", 0.5, 0.5, 0.5412], ["N", 0.6667, 0.8333, 0.5412], ["N", 0.5, 0.0, 0.5412], ["N", 0.6667, 0.3333, 0.5412], ["N", 0.8333, 0.6667, 0.5412], ["N", 0.8333, 0.1667, 0.5412], ["Ga", 0.0, 0.5, 0.4985], ["Ga", 0.1667, 0.8333, 0.4985], ["Ga", 0.0, 0.0, 0.4985], ["Ga", 0.1667, 0.3333, 0.4985], ["Ga", 0.3333, 0.6667, 0.4985], ["Ga", 0.3333, 0.1667, 0.4985], ["Ga", 0.5, 0.5, 0.4985], ["Ga", 0.6667, 0.8333, 0.4985], ["Ga", 0.5, 0.0, 0.4985], ["Ga", 0.6667, 0.3333, 0.4985], ["Ga", 0.8333, 0.6667, 0.4985], ["Ga", 0.8333, 0.1667, 0.4985], ["N", 0.1667, 0.6667, 0.4846], ["N", 0.3333, 1.0, 0.4846], ["N", 0.1667, 0.1667, 0.4846], ["N", 0.3333, 0.5, 0.4846], ["N", 0.5, 0.8333, 0.4846], ["N", 0.5, 0.3333, 0.4846], ["N", 0.6667, 0.6667, 0.4846], ["N", 0.8333, 1.0, 0.4846], ["N", 0.6667, 0.1667, 0.4846], ["N", 0.8333, 0.5, 0.4846], ["N", 0.0, 0.8333, 0.4846], ["N", 1.0, 0.3333, 0.4846], ["Ga", 0.1667, 0.6667, 0.4419], ["Ga", 0.3333, 1.0, 0.4419], ["Ga", 0.1667, 0.1667, 0.4419], ["Ga", 0.3333, 0.5, 0.4419], ["Ga", 0.5, 0.8333, 0.4419], ["Ga", 0.5, 0.3333, 0.4419], ["Ga", 0.6667, 0.6667, 0.4419], ["Ga", 0.8333, 1.0, 0.4419], ["Ga", 0.6667, 0.1667, 0.4419], ["Ga", 0.8333, 0.5, 0.4419], ["Ga", 0.0, 0.8333, 0.4419], ["Ga", 1.0, 0.3333, 0.4419], ["N", 0.0, 0.5, 0.428], ["N", 0.1667, 0.8333, 0.428], ["N", 0.0, 0.0, 0.428], ["N", 0.1667, 0.3333, 0.428], ["N", 0.3333, 0.6667, 0.428], ["N", 0.3333, 0.1667, 0.428], ["N", 0.5, 0.5, 0.428], ["N", 0.6667, 0.8333, 0.428], ["N", 0.5, 0.0, 0.428], ["N", 0.6667, 0.3333, 0.428], ["N", 0.8333, 0.6667, 0.428], ["N", 0.8333, 0.1667, 0.428], ["Ga", 0.0, 0.5, 0.3853], ["Ga", 0.1667, 0.8333, 0.3853], ["Ga", 0.0, 0.0, 0.3853], ["Ga", 0.1667, 0.3333, 0.3853], ["Ga", 0.3333, 0.6667, 0.3853], ["Ga", 0.3333, 0.1667, 0.3853], ["Ga", 0.5, 0.5, 0.3853], ["Ga", 0.6667, 0.8333, 0.3853], ["Ga", 0.5, 0.0, 0.3853], ["Ga", 0.6667, 0.3333, 0.3853], ["Ga", 0.8333, 0.6667, 0.3853], ["Ga", 0.8333, 0.1667, 0.3853], ["N", 0.1667, 0.6667, 0.3713], ["N", 0.3333, 1.0, 0.3713], ["N", 0.1667, 0.1667, 0.3713], ["N", 0.3333, 0.5, 0.3713], ["N", 0.5, 0.8333, 0.3713], ["N", 0.5, 0.3333, 0.3713], ["N", 0.6667, 0.6667, 0.3713], ["N", 0.8333, 1.0, 0.3713], ["N", 0.6667, 0.1667, 0.3713], ["N", 0.8333, 0.5, 0.3713], ["N", 0.0, 0.8333, 0.3713], ["N", 1.0, 0.3333, 0.3713], ["H", 0.3333, 1.0, 0.3491], ["H", 0.1667, 0.1667, 0.3491], ["H", 0.3333, 0.5, 0.3491], ["H", 0.5, 0.8333, 0.3491], ["H", 0.6667, 0.6667, 0.3491], ["H", 0.6667, 0.1667, 0.3491], ["H", 0.8333, 0.5, 0.3491], ["H", 0.0, 0.8333, 0.3491], ["H", 1.0, 0.3333, 0.3491], ["Ga", 0.0011, 0.5052, 0.998], ["Ga", 0.163, 0.8308, 0.0007], ["Ga", 0.0023, 0.0012, 0.0001], ["Ga", 0.1703, 0.3305, 0.0003], ["Ga", 0.3334, 0.6685, 0.0011], ["Ga", 0.3351, 0.1548, 0.997], ["Ga", 0.5015, 0.5022, 0.9992], ["Ga", 0.6674, 0.8335, 0.0031], ["Ga", 0.5041, 0.0006, 0.0029], ["Ga", 0.6668, 0.3359, 0.0002], ["Ga", 0.8319, 0.6692, 0.9995], ["Ga", 0.8326, 0.1751, 0.0008], ["N", 0.1648, 0.6652, 0.0141], ["N", 0.3327, 0.9927, 0.0151], ["N", 0.1729, 0.1659, 0.0134], ["N", 0.3335, 0.4994, 0.0136], ["N", 0.5001, 0.8315, 0.0156], ["N", 0.4957, 0.331, 0.0122], ["N", 0.6652, 0.6654, 0.0151], ["N", 0.8362, 0.0066, 0.0137], ["N", 0.6667, 0.1714, 0.0154], ["N", 0.8362, 0.5034, 0.0134], ["N", 0.9995, 0.8346, 0.0141], ["N", 0.0049, 0.3389, 0.0124], ["Ga", 0.1659, 0.6663, 0.0565], ["Ga", 0.3327, 0.9992, 0.0569], ["Ga", 0.1684, 0.1665, 0.0561], ["Ga", 0.3338, 0.4999, 0.0563], ["Ga", 0.4995, 0.8328, 0.0575], ["Ga", 0.4986, 0.3325, 0.0555], ["Ga", 0.6664, 0.6657, 0.057], ["Ga", 0.8345, 0.0015, 0.0566], ["Ga", 0.6667, 0.1677, 0.0573], ["Ga", 0.8343, 0.5009, 0.0561], ["Ga", 0.9998, 0.8334, 0.0565], ["Ga", 0.0012, 0.335, 0.056], ["N", 0.0, 0.5, 0.0706], ["N", 0.1667, 0.8333, 0.0706], ["N", 0.0, 0.0, 0.0706], ["N", 0.1667, 0.3333, 0.0706], ["N", 0.3333, 0.6667, 0.0706], ["N", 0.3333, 0.1667, 0.0706], ["N", 0.5, 0.5, 0.0706], ["N", 0.6667, 0.8333, 0.0706], ["N", 0.5, 0.0, 0.0706], ["N", 0.6667, 0.3333, 0.0706], ["N", 0.8333, 0.6667, 0.0706], ["N", 0.8333, 0.1667, 0.0706], ["Ga", 0.0, 0.5, 0.1133], ["Ga", 0.1667, 0.8333, 0.1133], ["Ga", 0.0, 0.0, 0.1133], ["Ga", 0.1667, 0.3333, 0.1133], ["Ga", 0.3333, 0.6667, 0.1133], ["Ga", 0.3333, 0.1667, 0.1133], ["Ga", 0.5, 0.5, 0.1133], ["Ga", 0.6667, 0.8333, 0.1133], ["Ga", 0.5, 0.0, 0.1133], ["Ga", 0.6667, 0.3333, 0.1133], ["Ga", 0.8333, 0.6667, 0.1133], ["Ga", 0.8333, 0.1667, 0.1133], ["N", 0.1667, 0.6667, 0.1272], ["N", 0.3333, 1.0, 0.1272], ["N", 0.1667, 0.1667, 0.1272], ["N", 0.3333, 0.5, 0.1272], ["N", 0.5, 0.8333, 0.1272], ["N", 0.5, 0.3333, 0.1272], ["N", 0.6667, 0.6667, 0.1272], ["N", 0.8333, 1.0, 0.1272], ["N", 0.6667, 0.1667, 0.1272], ["N", 0.8333, 0.5, 0.1272], ["N", 0.0, 0.8333, 0.1272], ["N", 1.0, 0.3333, 0.1272], ["Ga", 0.1667, 0.6667, 0.1699], ["Ga", 0.3333, 1.0, 0.1699], ["Ga", 0.1667, 0.1667, 0.1699], ["Ga", 0.3333, 0.5, 0.1699], ["Ga", 0.5, 0.8333, 0.1699], ["Ga", 0.5, 0.3333, 0.1699], ["Ga", 0.6667, 0.6667, 0.1699], ["Ga", 0.8333, 1.0, 0.1699], ["Ga", 0.6667, 0.1667, 0.1699], ["Ga", 0.8333, 0.5, 0.1699], ["Ga", 0.0, 0.8333, 0.1699], ["Ga", 1.0, 0.3333, 0.1699], ["N", 0.0, 0.5, 0.1839], ["N", 0.1667, 0.8333, 0.1839], ["N", 0.0, 0.0, 0.1839], ["N", 0.1667, 0.3333, 0.1839], ["N", 0.3333, 0.6667, 0.1839], ["N", 0.3333, 0.1667, 0.1839], ["N", 0.5, 0.5, 0.1839], ["N", 0.6667, 0.8333, 0.1839], ["N", 0.5, 0.0, 0.1839], ["N", 0.6667, 0.3333, 0.1839], ["N", 0.8333, 0.6667, 0.1839], ["N", 0.8333, 0.1667, 0.1839], ["Ga", 0.0, 0.5, 0.2265], ["Ga", 0.1667, 0.8333, 0.2265], ["Ga", 0.0, 0.0, 0.2265], ["Ga", 0.1667, 0.3333, 0.2265], ["Ga", 0.3333, 0.6667, 0.2265], ["Ga", 0.3333, 0.1667, 0.2265], ["Ga", 0.5, 0.5, 0.2265], ["Ga", 0.6667, 0.8333, 0.2265], ["Ga", 0.5, 0.0, 0.2265], ["Ga", 0.6667, 0.3333, 0.2265], ["Ga", 0.8333, 0.6667, 0.2265], ["Ga", 0.8333, 0.1667, 0.2265], ["N", 0.1667, 0.6667, 0.2405], ["N", 0.3333, 1.0, 0.2405], ["N", 0.1667, 0.1667, 0.2405], ["N", 0.3333, 0.5, 0.2405], ["N", 0.5, 0.8333, 0.2405], ["N", 0.5, 0.3333, 0.2405], ["N", 0.6667, 0.6667, 0.2405], ["N", 0.8333, 1.0, 0.2405], ["N", 0.6667, 0.1667, 0.2405], ["N", 0.8333, 0.5, 0.2405], ["N", 0.0, 0.8333, 0.2405], ["N", 1.0, 0.3333, 0.2405], ["H", 0.3333, 1.0, 0.2627], ["H", 0.1667, 0.1667, 0.2627], ["H", 0.3333, 0.5, 0.2627], ["H", 0.5, 0.8333, 0.2627], ["H", 0.6667, 0.6667, 0.2627], ["H", 0.6667, 0.1667, 0.2627], ["H", 0.8333, 0.5, 0.2627], ["H", 0.0, 0.8333, 0.2627], ["H", 1.0, 0.3333, 0.2627], ["O", 0.3355, 0.4381, 0.692], ["Hf", 0.5505, 0.5641, 0.7729], ["O", 0.1219, 0.9355, 0.6905], ["O", 0.4236, 0.1845, 0.8083], ["O", 0.2154, 0.7403, 0.6995], ["O", 0.8808, 0.7295, 0.6506], ["O", 0.3756, 0.2768, 0.865], ["O", 0.8017, 0.997, 0.6972], ["O", 0.7458, 0.6897, 0.7531], ["O", 0.1936, 0.5111, 0.7329], ["O", 0.5287, 0.9921, 0.9633], ["O", 0.7092, 0.5379, 0.9131], ["O", 0.1185, 0.3201, 0.6496], ["Ge", 0.6434, 0.3648, 0.9261], ["O", 0.4846, 0.7008, 0.8479], ["Hf", 0.6777, 0.6916, 0.9349], ["O", 0.1795, 0.1766, 0.9074], ["O", 0.3483, 0.67, 0.6521], ["Hf", 0.8085, 0.5582, 0.7384], ["O", 0.4989, 0.6269, 0.7362], ["O", 0.3243, 0.665, 0.9611], ["Hf", 0.9323, 0.3403, 0.925], ["O", 0.6937, 0.4132, 0.8563], ["O", 0.6731, 0.8457, 0.9628], ["Hf", 0.5309, 0.2437, 0.7346], ["Hf", 0.1023, 0.4841, 0.8692], ["Ge", 0.0983, 0.9259, 0.7579], ["O", 0.4419, 0.8892, 0.8134], ["O", 0.6745, 0.8297, 0.6513], ["O", 0.8171, 0.695, 0.9612], ["O", 0.1746, 0.1826, 0.8118], ["Ge", 0.516, 0.3092, 0.8423], ["Ge", 0.2379, 0.0711, 0.8164], ["O", 0.8273, 0.7773, 0.7013], ["Ge", 0.4033, 0.3537, 0.6713], ["O", 0.5045, 0.539, 0.9589], ["O", 0.3543, 0.8286, 0.7521], ["Hf", 0.953, 0.4221, 0.799], ["O", 0.3129, 0.0147, 0.9012], ["Ge", 0.2113, 0.099, 0.7053], ["O", 0.1496, 0.6159, 0.7897], ["Hf", 0.6654, 0.0543, 0.6788], ["O", 0.6552, 0.9361, 0.7511], ["Ge", 0.5933, 0.6334, 0.8361], ["O", 0.5328, 0.9408, 0.911], ["O", 0.3312, 0.375, 0.7577], ["Hf", 0.8393, 0.6021, 0.8752], ["Hf", 0.1608, 0.8292, 0.8742], ["O", 0.6861, 0.371, 0.9616], ["Hf", 0.1731, 0.6706, 0.7447], ["O", 0.7275, 0.2808, 0.9081], ["Hf", 0.32, 0.6861, 0.818], ["O", 0.3051, 0.2023, 0.6509], ["O", 0.0236, 0.0146, 0.9604], ["Hf", 0.5951, 0.8527, 0.8809], ["O", 0.4883, 0.6548, 0.9095], ["O", 0.1942, 0.4583, 0.8339], ["O", 0.1567, 0.4536, 0.9107], ["O", 0.9376, 0.292, 0.8811], ["Ge", 0.3535, 0.8048, 0.672], ["O", 0.1589, 0.808, 0.96], ["O", 0.9901, 0.7311, 0.8508], ["O", 0.862, 0.2707, 0.693], ["Hf", 0.5515, 0.0878, 0.8079], ["Ge", 0.0816, 0.1579, 0.9384], ["O", 0.5312, 0.1007, 0.7642], ["Ge", 0.333, 0.1814, 0.8974], ["O", 0.2258, 0.9989, 0.8498], ["O", 0.3402, 0.0883, 0.9604], ["O", 0.0366, 0.3189, 0.7834], ["O", 0.3845, 0.5751, 0.7938], ["O", 0.1822, 0.3237, 0.9584], ["Hf", 0.3534, 0.9395, 0.9387], ["O", 0.5755, 0.1064, 0.7129], ["O", 0.8091, 0.128, 0.6473], ["Hf", 0.0449, 0.7378, 0.678], ["O", 0.995, 0.7617, 0.9069], ["Hf", 0.7618, 0.2471, 0.8588], ["O", 0.6937, 0.3856, 0.7103], ["O", 0.4884, 0.9729, 0.6523], ["O", 0.0368, 0.7542, 0.7442], ["O", 0.2036, 0.8157, 0.6493], ["Hf", 0.9855, 0.1903, 0.6761], ["Ge", 0.3335, 0.4842, 0.728], ["O", 0.9392, 0.4528, 0.8423], ["O", 0.5389, 0.4827, 0.6517], ["O", 0.2265, 0.7564, 0.9123], ["Ge", 0.8267, 0.8494, 0.6673], ["O", 0.5452, 0.1617, 0.8496], ["Ge", 0.5162, 0.9501, 0.7371], ["O", 0.0015, 0.5176, 0.9552], ["O", 0.2541, 0.0598, 0.7405], ["O", 0.1123, 0.1781, 0.7057], ["O", 0.7089, 0.6808, 0.8651], ["O", 0.8118, 0.2011, 0.9613], ["Hf", 0.7849, 0.8749, 0.7351], ["O", 0.9712, 0.0094, 0.6525], ["O", 0.608, 0.4187, 0.7592], ["O", 0.3975, 0.2371, 0.702], ["Hf", 0.7001, 0.0074, 0.9393], ["O", 0.4667, 0.2968, 0.9203], ["O", 0.9696, 0.5259, 0.6536], ["Hf", 0.2193, 0.3642, 0.7964], ["O", 0.1604, 0.9276, 0.7928], ["O", 0.7388, 0.8785, 0.9099], ["Ge", 0.8305, 0.4044, 0.6797], ["O", 0.7601, 0.2354, 0.8126], ["O", 0.9297, 0.1491, 0.9244], ["Ge", 0.0599, 0.6742, 0.9311], ["O", 0.5124, 0.4531, 0.8226], ["O", 0.2211, 0.6965, 0.8558], ["O", 0.9699, 0.9707, 0.7534], ["O", 0.9701, 0.5298, 0.9005], ["O", 0.8872, 0.4842, 0.7659], ["O", 0.691, 0.0361, 0.8601], ["O", 0.9319, 0.5633, 0.704], ["Hf", 0.3351, 0.534, 0.9358], ["O", 0.6669, 0.7084, 0.8032], ["O", 0.691, 0.3077, 0.6543], ["O", 0.497, 0.8645, 0.6996]]}, "definitions": "The barrier for holes is the channel's valence edge less the insulator's, and that for electrons is the insulator's conduction edge less the channel's. By our own rule, the glass's valence edge passes over one filled level for every 20 anions, which in oxides usually puts it 0.2 to 0.7 eV under the highest, and with nitrogen can put it further. Its conduction edge passes over up to as many empty levels that are spread over fewer than ten atoms.", "run_times": ["r²SCAN and HSE06 on the channel's crystal (4 atoms): 11 s on 16 vCPUs (Intel Xeon).", "melt, quench and vibrations of the glass with PET-MAD, 6 runs (105 atoms): 2,201 to 2,334 s each on 4 vCPUs (AMD EPYC).", "r²SCAN relaxation of the glass in the DFT code, 6 runs (105 atoms): 218 to 777 s each on 16 vCPUs (AMD EPYC, Intel Xeon).", "levels of the glass in the DFT code, once with HSE06 and twice with dielectric-dependent PBE0, 6 runs (105 atoms): 454 to 1,635 s each on 16 vCPUs (AMD EPYC, Intel Xeon).", "melt and quench of the insulator on the channel with PET-MAD, 10 runs (288 atoms): 1,065 to 1,591 s each on 16 vCPUs (AMD EPYC).", "r²SCAN relaxation of the stack in the DFT code, 10 runs (378 atoms): 314 to 1,079 s each on 16 vCPUs (AMD EPYC, Intel Xeon)."]}